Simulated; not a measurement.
{"formula": "Hf2ZrTaN4", "space_group": "P2/m", "property": "Bader charges", "method": {"name": "r²SCAN, with Bader's analysis of the density", "program": "our DFT code", "known_error": "In our tests on over 100 crystals, our DFT code's and VASP's mean charges of an element differed by 0.01 e in the median, and by about 0.3 e at most, in perchlorates, where our DFT code's match a calculation with all the electrons."}, "notes": ["A Bader charge is not an oxidation state: in a salt it's usually smaller, and in an alloy it also counts how the atoms share the space.", "Our own script averages the atoms' charges, and gives any maximum of the density on a bond between two like atoms of a non-metal or metalloid to those atoms.", "Electrons between the atoms, as in an electride, count as an atom's unless the density has a maximum there.", "The values leave out spin–orbit coupling."], "structure": {"cell": {"a": 5.507, "b": 3.182, "c": 5.536, "beta": 109.42}, "sites": [["Hf", "1a", 0, 0, 0], ["Hf", "1e", 0.5, 0.5, 0], ["Zr", "1f", 0, 0.5, 0.5], ["Ta", "1g", 0.5, 0, 0.5], ["N", "2m", 0.2563, 0, 0.7581], ["N", "2n", 0.2528, 0.5, 0.2459]], "relaxed_in": "r²SCAN", "starting_structure": "a calculated one from the Alexandria database"}, "values": {"mean_charges_e": {"Hf": 2.1, "Zr": 1.9, "Ta": 1.82, "N": -1.98}, "mean_basin_volumes_Å3": {"Hf": 10.7, "Zr": 11.3, "Ta": 12.1, "N": 11.7}}, "ground_state": {"method": "r²SCAN", "program": "our DFT code", "energy_above_hull_meV_per_atom": 128, "magnetic_order": "none"}, "run_times": {"this_property": ["Our DFT code, r²SCAN single point with Bader charges (8 atoms, 1,008 k-points): 17 s on 16 vCPUs (Intel Xeon)."]}}